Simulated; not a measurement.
{"formula": "Ta4IrC2", "space_group": "Cmcm", "property": "electric field gradients and quadrupole couplings", "method": {"name": "r²SCAN", "program": "dft", "known_error": "These runs use's own PAW data, which differ from the ground state's."}, "notes": ["The gradients are for atoms at rest. Vzz is the tensor's principal value of largest size. A coupling is the size of eQVzz/h, for the isotope's tabulated quadrupole moment Q (Stone, IAEA, INDC(NDS)-0833, 2021). A site's number counts its element's sites in the structure's order.", "Spin–orbit coupling is left out, which can move the gradients at and beside Ta and Ir. In our tests it moved some heavy elements' by next to nothing, and Bi's in Bi₂Se₃ by over half."], "caution": "Some of these results are doubtful; see the notes after them.", "values": {"sites": {"Ta1": {"Vzz_1e21_V_per_m2": 20.9, "asymmetry": 0.21, "isotope": "181Ta", "quadrupole_coupling_size_MHz": 1598, "highest_NQR_line_MHz": 341}, "Ta2": {"Vzz_1e21_V_per_m2": -7.67, "asymmetry": 0.73, "isotope": "181Ta", "quadrupole_coupling_size_MHz": 588, "highest_NQR_line_MHz": 119}, "Ta3": {"Vzz_1e21_V_per_m2": -9.03, "asymmetry": 0.81, "isotope": "181Ta", "quadrupole_coupling_size_MHz": 692, "highest_NQR_line_MHz": 138}, "Ir": {"Vzz_1e21_V_per_m2": 31.1, "asymmetry": 0.41, "Vzz_axis": "along a", "isotope": "191Ir", "quadrupole_coupling_size_MHz": 613, "highest_NQR_line_MHz": 315}, "C": {"Vzz_1e21_V_per_m2": -0.3, "asymmetry": 0.18}}}, "structure": {"cell": {"a": 3.169, "b": 10.823, "c": 11.343}, "sites": [["Ta", "4a", 0, 0, 0], ["Ta", "4c", 0, 0.4149, 0.25], ["Ta", "8f", 0, 0.2654, 0.6064], ["Ir", "4c", 0, 0.1056, 0.25], ["C", "8f", 0, 0.3659, 0.0608]], "relaxed_in": "r²SCAN", "starting_structure": "a calculated one from the Alexandria database"}, "ground_state": {"method": "r²SCAN", "program": "dft", "energy_above_hull_meV_per_atom": 62, "magnetic_order": "none"}, "notes_on_the_results": {"notes": ["By Löwdin's projections in the DFT code, Ir's d orbitals hold 7.90 electrons, and dxy + dx²−y² − (dxz + dyz)/2 − dz² is +0.05, with z along the axis of Vzz. These counts move charge from anions to cations, so they compare only between sites with like neighbours, and to about 0.03 electron. A positive imbalance makes Vzz more positive, but uneven p orbitals, which aren't counted, often outweigh it.", "The gradient at Ir is less sure than the known error says.", "At Ta1, Ta2, Ta3 and C, a coarser mesh of k-points may change the gradient by up to a quarter, or by 0.04 × 10²¹ V/m² where it is small.", "Where the asymmetry is near 1, Vzz's sign and axis say little."]}, "run_times": {"this_property": ["r²SCAN single point with electric field gradients (14 atoms, 960 k-points): 3.5 min on 4 vCPUs (Intel Xeon).", "r²SCAN single point with electric field gradients on a coarser k-mesh as a check (14 atoms, 576 k-points): 3.0 min on 4 vCPUs (Intel Xeon).", "r²SCAN single point (14 atoms, 576 k-points): 24 s on 16 vCPUs (Intel Xeon).", "Together these used 33 vCPU-minutes."]}}